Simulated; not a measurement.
{"formula": "Ca5Ag12Zn2", "space_group": "C2/m", "property": "plasma frequency and Fermi velocity", "method": {"name": "r²SCAN", "program": "The DFT code and BoltzTraP2 26.3.1", "known_error": "In our tests on 28 metals, its plasma frequencies missed the measured ones by 13% in the median and were mostly too high, most of all in the magnets Fe and FeSn, at 1.7 and 2.6 times the measured."}, "notes": ["BoltzTraP2 interpolated the bands from 7951 irreducible k-points. The sums over the Fermi surface are at 300 K, without spin–orbit coupling. The plasma frequency is Drude's, unscreened. All electrons are taken to have one mean free path λ, which isn't calculated. Correlations that make electrons heavier are left out."], "structure": {"cell": {"a": 15.512, "b": 7.511, "c": 6.956, "beta": 93.07}, "sites": [["Ca", "2a", 0, 0, 0], ["Ca", "4i", 0.2426, 0, 0.9342], ["Ca", "4i", 0.3047, 0, 0.4575], ["Ag", "4i", 0.0934, 0, 0.5931], ["Ag", "4i", 0.4454, 0, 0.8147], ["Ag", "8j", 0.1015, 0.3025, 0.8466], ["Ag", "8j", 0.1406, 0.1863, 0.2579], ["Zn", "4h", 0, 0.3062, 0.5]], "relaxed_in": "r²SCAN", "starting_structure": "a calculated one from the Alexandria database"}, "values": {"plasma_frequency_eV": 3.98, "rms_fermi_velocity_1e5_m_per_s": 5.83, "resistivity_times_mean_free_path_1e-16_ohm_m2": 19.4, "lowest_plasma_frequency_eV": 3.25, "highest_plasma_frequency_eV": 4.53, "resistivity_times_mean_free_path_along_best_axis_1e-16_ohm_m2": 15.3, "resistivity_times_mean_free_path_along_worst_axis_1e-16_ohm_m2": 27.6}, "ground_state": {"method": "r²SCAN", "program": "dft", "energy_above_hull_meV_per_atom": 79, "magnetic_order": "none"}, "notes_on_the_results": {"notes": ["The plasma frequency is 4.53 eV along b, 4.06 along c and 3.25 normal to the bc plane, with a root mean square of 3.98. On their own k-mesh, these sums have 0.38 states per eV and atom at the Fermi level.", "The resistivity times λ is 15.3 × 10⁻¹⁶ Ω m² along b, 18.8 along c and 27.6 normal to the bc plane, with a harmonic mean of 19.4."]}, "run_times": {"this_property": ["r²SCAN single point with band energies, 25 runs (19 atoms, 120 k-points): from 15 s (bands at 57 k-points) to 3.2 min (bands at 320 k-points) on 16 vCPUs, summing to 28 min.", "BoltzTraP2, band interpolation and Boltzmann transport, 5 runs (19 atoms, 7 bands): from 3 s (57 irreducible k-points) to 54 s (2,863 irreducible k-points) on 4 vCPUs (AMD EPYC), summing to 73 s.", "BoltzTraP2, band interpolation and Boltzmann transport (19 atoms, 7 bands, 7,951 irreducible k-points): 2.5 min on 32 vCPUs (AMD EPYC).", "Together these used 8.9 vCPU-hours."]}}